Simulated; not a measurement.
{"formula": "CsSnBrCl2", "space_group": "I4/mcm", "property": "refractive index and optical absorption", "method": {"name": "r²SCAN+rVV10 by independent particles, moved to HSE06's gap, without excitons, local fields, phonons or spin–orbit coupling", "program": "dft", "known_error": "In our tests on 54 crystals with direct gaps over 1.2 eV, it missed the refractive index measured below the gap by 3% on average, while Abbe numbers were about a quarter too high, and absorption near the edge was often only half the measured."}, "notes": ["The onsets share the error of HSE06's gap. In our tests on 31 oxides and halides of Zn, Cd, Ga, In, Ge, Sn or Sb, HSE06's gap was nearly always narrower than the measured one, by 0.55 eV on average.", "If this is a halide perovskite, its gap with the coupling is far too narrow: in our tests by 0.5 eV with germanium, and in static cubic cells by 1.1 to 2.1 with tin and 1.5 with lead.", "The remaining notes are on the crystal's structure and ground state.", "With spin–orbit coupling a gap in r²SCAN+rVV10 is usually too narrow, so it needn't be nearer the real one than the gap without."], "caution": "Some of these results are doubtful; see the notes after them.", "structure": {"cell": {"a": 7.668, "c": 11.733}, "sites": [["Cs", "4b", 0, 0.5, 0.25], ["Sn", "4c", 0, 0, 0], ["Br", "4a", 0, 0, 0.25], ["Cl", "8h", 0.1914, 0.6914, 0]], "relaxed_in": "r²SCAN+rVV10", "starting_structure": "a calculated one, made by putting other elements into a structure from the Materials Project or the Crystallography Open Database and relaxing it with the learned potential PET-OMat"}, "values": {"refractive_index_at_long_wavelengths": 2.24, "electronic_permittivity": 5.04, "refractive_index_at_589_nm": 2.46, "refractive_index_at_589_nm_by_polarisation": {"across c": 2.33, "along c": 2.74}, "birefringence_at_long_wavelengths": 0.413, "birefringence_at_589_nm": 0.41, "abbe_number": null, "onset_of_direct_absorption_at_1_per_μm_eV": 1.19, "onset_above_band_gap_eV": 0.04, "onset_of_direct_absorption_at_10_per_μm_eV": 2.32, "direct_absorption_at_589_nm_per_μm": 7.7, "efficiency_of_an_ideal_solar_cell_0.5_μm_thick_by_direct_absorption_percent": 30.8}, "ground_state": {"method": "r²SCAN+rVV10", "program": "dft", "energy_above_hull_meV_per_atom": 14, "magnetic_order": "none"}, "notes_on_the_results": {"notes": ["Every transition is moved up by 0.34 eV, which makes the least direct gap 1.15 eV, as in HSE06. That is also its band gap.", "The transition across r²SCAN+rVV10's least direct gap, at Γ, is allowed: its Kane energy 2|p|²/m is 3.81 eV, as a mean over polarisations (0.00 across c and 11 along c).", "Some polarisation reaches 1 per μm at 1.15 eV, and at 1.74 eV all of them do, a spread of 0.58 eV. By axis, it is first reached at 1.74 eV across c and 1.15 eV along c.", "Up to 8 eV, the mean ε₂, smoothed by 0.1 eV, has peaks of 3.8 at 3.3 eV and 3.5 at 6.0 eV.", "Light of 589 nm lies above the direct gap, so the index there is the real part of a complex one, which we haven't tested and which can change fast with the wavelength. The mean index rises by 0.0377 from 656 to 486 nm, for an Abbe number of 38.8, which doesn't count, since the crystal absorbs at or near those wavelengths.", "Sunlight (AM1.5G) offers 42.5 mA/cm² above the band gap of 1.15 eV, of which a film 500 nm thick on a mirror, with no reflection at its front, absorbs 39.1. With only the radiative loss of a perfect absorber with that gap, a film's efficiency would be 30.8%.", "Spin–orbit coupling, which is left out, narrows the least direct gap by 0.13 eV, and may move the onsets by as much.", "The remaining notes are on the crystal's structure and ground state.", "At its size, the gap in r²SCAN+rVV10 is typically 20 to 40% too narrow, by our tests, and can be under half the real one."]}, "run_times": {"this_property": ["HSE06 single point with band energies (10 atoms, 75 k-points, bands at 1 k-point): 11 s on 16 vCPUs (AMD EPYC).", "r²SCAN+rVV10 single point with independent-particle optics (10 atoms, 5×5×5 k-mesh, 104 bands, k·p interpolation between the k-points): 74 s on 4 vCPUs (Intel Xeon).", "r²SCAN+rVV10 single point with independent-particle optics (10 atoms, 5×5×5 k-mesh, 1 k-point for the optics, 18 empty bands): 35 s on 4 vCPUs (Intel Xeon).", "Together these used 10 vCPU-minutes."]}}